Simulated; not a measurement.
{"formula": "AgCuZnGeTe4", "space_group": "I-4", "property": "surface energy and work function", "of": {"face": "(0 0 1)", "terminations": ["half a plane of Te, with AgCu at 1.51 Å beneath it as cut", "half a plane of Te, with ZnGe at 1.54 Å beneath it as cut"]}, "method": {"name": "r²SCAN+rVV10 on a slab", "program": "dft", "known_error": "In our r²SCAN tests, work functions were 0.2 eV too low on average and up to 0.7 (37 faces of 16 crystals), and five elements' mean surface energies within 21% of measurement; compounds' are untested."}, "notes": ["The surface stress is rough: in our test on one face of a metal, it went from 0.8 to 1.9 N/m with the mesh and the thickness.", "The cut leaves half of one plane on each side, and a face that ends in a whole plane can have very different values.", "The cut breaks 2.7 Ag–Te (2.72 Å), 2.7 Cu–Te (2.54 Å), 2.7 Ge–Te (2.64 Å) and 2.7 Zn–Te (2.67 Å) bonds per nm², for the two new faces together.", "The slab's two sides differ, so its energy and stress are their means, and any pair of numbers is in the order of the terminations.", "The slab is bare and stoichiometric. A learned potential (PET-OMat) chose its cut and starting positions, from which r²SCAN+rVV10 relaxed it, with its middle held. A reconstruction may have been missed, and no other thickness was tried.", "The values leave out spin–orbit coupling.", "The remaining notes are on the crystal's structure and ground state.", "r²SCAN+rVV10 puts Cu's and Ag's filled d levels too high, so such a compound's gap is typically 0.6 to 1.1 eV too narrow, and can close."], "structure": {"cell": {"a": 6.098, "c": 12.204}, "sites": [["Ag", "2a", 0, 0, 0], ["Cu", "2b", 0, 0, 0.5], ["Zn", "2c", 0, 0.5, 0.25], ["Ge", "2d", 0, 0.5, 0.75], ["Te", "8g", 0.2345, 0.2393, 0.6236]], "relaxed_in": "r²SCAN+rVV10", "starting_structure": "a calculated one from the Open Quantum Materials Database", "slab": {"atoms": 48, "thickness_A": 18.3, "surface_cell": {"a": 6.1, "b": 12.2, "gamma": 90.0}}}, "values": {"mean_surface_energy_J_per_m2": 0.64, "work_function_eV": [5.08, 4.84], "mean_tensile_surface_stress_averaged_over_directions_N_per_m": 0.4, "outer_atoms_move_out_from_slab_middle_A": [{"Te": 0.27}, {"Te": 0.11}]}, "ground_state": {"method": "r²SCAN+rVV10", "program": "dft", "energy_above_hull_meV_per_atom": 25, "magnetic_order": "none"}, "notes_on_the_results": {"notes": ["Relaxing forms new Te–Te bonds of 2.83 Å.", "The slab has a gap of 0.17 eV, at whose middle the Fermi level is taken.", "Another cut of this face gives 0.59 J/m², as the mean of its two sides.", "Another cut of this face gives 0.6 J/m², as the mean of its two sides."]}, "run_times": {"this_property": ["The learned potential PET-OMat, first guess at the structure, which DFT may not use (8 atoms): 14 s on 4 vCPUs (AMD EPYC).", "The learned potential PET-OMat, screening and relaxations of candidate slabs, 4 runs (at most 112 atoms): from 52 s (1 face) to 7.0 min (14 faces) on 16 vCPUs (AMD EPYC), summing to 11 min.", "r²SCAN+rVV10 relaxation in a fixed cell, 7 runs (cell with vacuum): from 91 s (24 atoms, 25 k-points, 5 steps) to 7.3 min (48 atoms, 20 k-points, 10 steps) on 16 vCPUs (AMD EPYC), summing to 27 min.", "r²SCAN+rVV10 single point, 12 runs: from 57 s (8 atoms, 1,024 k-points) to 4.3 min (48 atoms, 40 k-points, cell with vacuum) on 16 vCPUs (AMD EPYC), summing to 31 min.", "r²SCAN+rVV10 single point with band energies, 4 runs (cell with vacuum): from 2.9 min (24 atoms, 72 k-points, bands at 20 k-points) to 7.4 min (48 atoms, 45 k-points, bands at 17 k-points) on 16 vCPUs (AMD EPYC), summing to 21 min.", "Together these used 24 vCPU-hours.", "These runs were for 7 cuts of its faces together."]}}